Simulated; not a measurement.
{"formula": "Cu3SnS4", "space_group": "I-42m", "property": "Mössbauer parameters", "of": {"nucleus": "119Sn"}, "method": {"name": "r²SCAN", "program": "dft", "known_error": "In our tests its isomer shifts missed 27 measured ones by 0.12 mm/s on average, and its splittings were typically a quarter off, and too large for tin(II)."}, "notes": ["The parameters are for atoms at rest. Velocities are for the γ ray of 23.87 keV. The splitting has the sign of eQVzz, for the excited level's tabulated quadrupole moment Q of −132 mb (Stone, IAEA, INDC(NDS)-0833, 2021).", "The isomer shift is against CaSnO₃ or SnO₂, from the density at the nucleus by a straight line that is fitted to the measured shifts of 27 sites. How well it ranks similar crystals hasn't been tested.", "Spin–orbit coupling is left out, which can move the gradients at and beside Sn. In our tests it moved some heavy elements' by next to nothing, and Bi's in Bi₂Se₃ by over half."], "values": {"sites": {"Sn": {"isomer_shift_mm_per_s": 1.67, "quadrupole_splitting_mm_per_s": 0.02, "Vzz_1e21_V_per_m2": -0.2, "asymmetry": 0, "Vzz_axis": "along c"}}}, "structure": {"cell": {"a": 5.341, "c": 10.765}, "sites": [["Cu", "2a", 0, 0, 0], ["Cu", "4d", 0, 0.5, 0.25], ["Sn", "2b", 0, 0, 0.5], ["S", "8i", 0.2367, 0.2367, 0.1315]], "relaxed_in": "r²SCAN", "starting_structure": "a calculated one from the Alexandria database"}, "ground_state": {"method": "r²SCAN", "program": "dft", "energy_above_hull_meV_per_atom": 0, "magnetic_order": "none"}, "notes_on_the_results": {"notes": ["By Löwdin's projections, Sn's valence shell holds 1.25 s and 1.96 p electrons, of which the p orbital along the axis of Vzz holds 0.66 electrons, and the two across it 0.65 each on average. These counts move charge from anions to cations, so they compare only between sites with like neighbours, and to about 0.03 electron. In our tests an imbalance of under 0.2 electron followed the gradient poorly. In a few test crystals an s electron was worth about +3.6 mm/s of shift, and a p electron −0.4."]}, "run_times": {"this_property": ["r²SCAN single point with electric field gradients (8 atoms, 15×15×15 k-mesh): 23 s on 16 vCPUs (AMD EPYC).", "r²SCAN single point with electric field gradients (8 atoms, 1,152 k-points): 31 s on 4 vCPUs (AMD EPYC).", "r²SCAN single point (8 atoms, 600 k-points): 27 s on 4 vCPUs (AMD EPYC).", "Together these used 10 vCPU-minutes."]}}